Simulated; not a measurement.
{"formula": "ZnAl4", "space_group": "R-3m", "property": "relaxed structure and formation energy", "method": {"name": "r²SCAN", "program": "dft", "known_error": "On alloys and other crystals with few anions or none in our tests, it missed measured formation enthalpies by 0.05 eV per atom and volumes by 1.5% on average. Its competing phases and elements may have used any of our builds. Put on one zero, their energies agreed within 0.13 meV per atom in nine of ten, but about one magnetic run in fifty ended in another state."}, "notes": ["A learned potential took the relaxation's first steps, and DFT finished it. No distortion of lower symmetry was looked for, except any that an order of spins or orbitals brings, so the crystal may be unstable against one.", "The hull is built from a list of measured and predicted phases of these elements, in the same method. Most of those were relaxed by a learned potential and then loosely by DFT, which in a few left the potential's cell as it was.", "The states at the Fermi level are averaged over about 0.1 eV.", "A label such as Al1 counts that element's sites, in the structure's order.", "The formation energy is relative to hcp Zn and fcc Al.", "Our list of phases has no other structure of this formula, so none was compared."], "values": {"formation_energy_eV_per_atom": 0.017, "energy_above_hull_meV_per_atom": 17, "cohesive_energy_eV_per_atom": 3.15, "band_gap_eV": 0.0, "states_at_fermi_level_per_eV_per_atom": 0.34, "unenhanced_sommerfeld_coefficient_mJ_per_K2_per_mol_of_atoms": 0.81, "density_g_per_cm3": 3.67, "volume_Å3_per_atom": 15.67, "magnetic_order": "none", "dimensions_of_bonding": 3, "is_polar": false, "nearest_neighbours_Å": {"Zn–Al": 2.76, "Al–Al": 2.82}, "neighbours": {"Zn": "6 Al at 2.76 Å and 6 Zn at 2.82 Å [cuboctahedron]", "Al1": "12 Al (6 at 2.82, 3 at 2.83 and 3 at 2.84 Å) [cuboctahedron]", "Al2": "3 Zn at 2.76 Å and 9 Al (6 at 2.82 and 3 at 2.83 Å) [cuboctahedron]"}, "lowest_mixture_of_other_formulas": [{"formula": "Al", "share_of_atoms": 0.8}, {"formula": "Zn", "share_of_atoms": 0.2}], "energy_above_that_mixture_meV_per_atom": 17}, "structure": {"cell": {"a": 2.816, "c": 34.231}, "sites": [["Zn", "3a", 0, 0, 0], ["Al", "6c", 0, 0, 0.2006], ["Al", "6c", 0, 0, 0.3985]], "relaxed_in": "r²SCAN", "before_relaxation": {"source": "a calculated one from the Alexandria database", "space_group": "R-3m", "cell": {"a": 2.81, "c": 35.76}, "sites": [["Zn", "3a", 0, 0, 0], ["Al", "6c", 0, 0, 0.2006], ["Al", "6c", 0, 0, 0.3987]]}}, "notes_on_the_results": {"notes": ["The relaxed crystal is itself among the listed phases, one from Alexandria.", "No moments survive from a start with parallel spins."]}, "run_times": {"relaxation_and_ground_state": ["The learned potential PET-MAD, first guess at the structure, which DFT may not use (5 atoms): 10 s on 4 vCPUs (Intel Xeon).", "r²SCAN single point, 4 runs (5 atoms): from 5 s (400 k-points, light settings) to 10 s (1,323 k-points) on 4 vCPUs (Intel Xeon), summing to 27 s.", "r²SCAN relaxation, 2 runs (5 atoms): 8 s (1,323 k-points, 4 steps) and 10 s (675 k-points, 7 steps) on 4 vCPUs (Intel Xeon 6975P-C).", "r²SCAN single point with band energies (5 atoms, 675 k-points, bands at 280 k-points): 6 s on 4 vCPUs (AMD EPYC 9R45).", "Together these used 4.1 vCPU-minutes."]}}